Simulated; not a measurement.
{"formula": "Mn2CoAl3", "space_group": "P4/mmm", "property": "surface energy and work function", "of": {"face": "(1 0 0)", "terminations": ["Mn2Co, with 3 Al at 1.40 Å beneath it as cut", "3 Al, with Mn2Co at 1.40 Å beneath it as cut"]}, "method": {"name": "r²SCAN on a slab", "program": "dft", "known_error": "In our r²SCAN tests on four faces of Fe and Ni, work functions were 0.25 to 1.0 eV too low, and Fe's mean surface energy matched measurement; other magnets' are untested."}, "notes": ["The slab was started in the crystal's magnetic order, and no other was tried at the face.", "The surface stress is rough: in our test on one face of a metal, it went from 0.8 to 1.9 N/m with the mesh and the thickness.", "The moments are sizes, for each element's outermost atoms, however deep those lie. Each is within a sphere whose radius is about 0.4 of its atom's shortest bond, so a change in that bond at the face changes the value by that alone.", "The slab's two sides differ, so its energy and stress are their means, and any pair of numbers is in the order of the terminations.", "The slab is bare and stoichiometric. A learned potential (PET-OMat) chose its cut and starting positions, from which r²SCAN relaxed it, with its middle held. A reconstruction may have been missed, and no other thickness was tried.", "The remaining notes are on the crystal's structure and ground state.", "r²SCAN puts the magnetic metals Cr, Fe and Co too low in energy beside many of their compounds, so one that has been made can seem unstable, most of all where that element is among its competing phases.", "r²SCAN can give a metal moments that are too large, or that the real one lacks, and can choose the wrong order.", "r²SCAN's large moments on Mn made several metals' volumes over 5% too large in our tests."], "values": {"mean_surface_energy_J_per_m2": 2.14, "work_function_eV": [3.96, 3.64], "mean_tensile_surface_stress_averaged_over_directions_N_per_m": 1.4, "outer_atoms_move_out_from_slab_middle_A": [{"Mn": 0.06, "Co": 0.15}, {"Al": -0.07}], "moment_within_spheres_of_topmost_atoms_μB": [{"Mn": 3.91, "Co": 1.68}, {"Mn": 3.16, "Co": 0.71}], "their_moment_within_spheres_in_the_crystal_μB": [{"Mn": 3.11, "Co": 0.45}, {"Mn": 3.11, "Co": 0.45}]}, "structure": {"cell": {"a": 2.798, "c": 9.961}, "sites": [["Mn", "2g", 0, 0, 0.3206], ["Co", "1a", 0, 0, 0], ["Al", "1d", 0.5, 0.5, 0.5], ["Al", "2h", 0.5, 0.5, 0.1431]], "relaxed_in": "r²SCAN", "starting_structure": "a calculated one from the Alexandria database", "slab": {"atoms": 48, "thickness_A": 11.2, "surface_cell": {"a": 2.8, "b": 19.92, "gamma": 90.0}}}, "ground_state": {"method": "r²SCAN", "program": "dft", "energy_above_hull_meV_per_atom": 14, "magnetic_order": "antiferromagnetic"}, "notes_on_the_results": {"notes": ["The cut breaks 28.7 Mn–Al (2.65 to 2.67 Å), 14.4 Co–Al (2.44 Å), 10.8 Al–Al (2.80 Å), 7.2 Mn–Mn (2.80 Å) and 3.6 Co–Co (2.80 Å) bonds per nm², for the two new faces together.", "Another cut of this face gives 2.12 J/m².", "Another cut of this face gives 2.19 J/m²."]}, "run_times": {"this_property": ["The learned potential PET-OMat, first guess at the structure, which DFT may not use (12 atoms): 7 s on 4 vCPUs (AMD EPYC).", "The learned potential PET-OMat, screening and relaxations of candidate slabs, 4 runs: from 39 s (at most 96 atoms, 1 face) to 4.6 min (at most 96 atoms, 11 faces) on 16 vCPUs (AMD EPYC), summing to 8.1 min.", "r²SCAN relaxation in a fixed cell, 6 runs (spin-polarised, cell with vacuum): from 14 s (12 atoms, 169 k-points, 4 steps) to 3.6 min (48 atoms, 26 k-points, 5 steps) on 16 vCPUs (AMD EPYC), summing to 8.4 min.", "r²SCAN single point, 9 runs (spin-polarised): from 20 s (12 atoms, 1,600 k-points) to 2.6 min (12 atoms, 1,860 k-points) on 16 vCPUs (AMD EPYC), summing to 13 min.", "Together these used 7.8 vCPU-hours.", "These runs were for 6 cuts of its faces together."]}}